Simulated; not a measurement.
{"formula": "Hg3ZrS2Cl6", "space_group": "P2_1/c", "property": "dielectric response", "method": {"name": "r²SCAN perturbation theory for the field, and r²SCAN+rVV10 finite displacements for the vibrations, at 0 K", "program": "dft", "known_error": "In our tests against measurements, in r²SCAN, electronic permittivities under 5, in transition metals' compounds, were typically 10% off (4 crystals), and static ones under 20 were 4% off (85, mostly measured at room temperature)."}, "notes": ["The indices and the reflectance, at normal incidence, hold well below the gap and above the vibrations, and the polarisability is by Clausius and Mossotti's relation. A single permittivity is a mean over directions, and the single index and the reflectance follow from the mean electronic permittivity. The principal indices are listed lowest first, and the birefringence is their spread.", "Tensors have x along a and y in the plane of a and b, and a Born tensor is that of the atom at its site's listed position, with a row for each direction of the field. An element's sites are numbered in the structure's order.", "The listed frequencies are harmonic, at Γ and transverse, with each degenerate set given once. Stability away from Γ wasn't calculated.", "The values leave out spin–orbit coupling.", "The remaining notes are on the crystal's structure and ground state.", "The gap of a halide in r²SCAN+rVV10 is typically 25 to 35% too narrow, by our tests."], "structure": {"cell": {"a": 6.546, "b": 7.337, "c": 12.95, "beta": 92.29}, "sites": [["Hg", "2a", 0, 0, 0], ["Hg", "4e", 0.0081, 0.1971, 0.2631], ["Zr", "2d", 0.5, 0, 0.5], ["S", "4e", 0.1633, 0.5435, 0.6688], ["Cl", "4e", 0.1738, 0.6432, 0.9397], ["Cl", "4e", 0.3544, 0.0548, 0.6702], ["Cl", "4e", 0.3697, 0.2049, 0.9342]], "relaxed_in": "r²SCAN+rVV10", "starting_structure": "a measured one from the Crystallography Open Database"}, "values": {"static_permittivity": 12.5, "electronic_permittivity": 4.5, "ionic_permittivity": 8.03, "refractive_index": 2.12, "principal_refractive_indices": [1.999, 2.174, 2.187], "birefringence": 0.189, "reflectance_below_the_gap": 0.129, "electronic_polarisability_Å3_per_formula_unit": 40.0, "static_permittivity_tensor": [[14.7, 0, 0.2], [0, 11.7, 0], [0.2, 0, 11.2]], "electronic_permittivity_tensor": [[4.01, 0, -0.09], [0, 4.78, 0], [-0.09, 0, 4.72]], "born_charges_e": [{"site": "Hg1", "mean": 2.13, "tensor": [[1.77, -0.1, -0.36], [0.22, 2.05, -0.14], [0.41, -0.13, 2.56]]}, {"site": "Hg2", "mean": 1.91, "tensor": [[1.56, 0.15, 0.13], [-0.46, 2.34, 0.33], [-0.41, 0.27, 1.82]]}, {"site": "Zr", "mean": 5.42, "tensor": [[5.88, -0.6, -0.26], [0.4, 5.17, -0.09], [0.3, -0.09, 5.21]]}, {"site": "S", "mean": -1.04, "tensor": [[-0.35, 0.01, 0.03], [0.11, -1.44, 0.03], [0.07, -0.06, -1.33]]}, {"site": "Cl1", "mean": -1.6, "tensor": [[-2.04, 0.93, -0.6], [1.01, -1.46, 0.13], [-0.65, 0.13, -1.3]]}, {"site": "Cl2", "mean": -1.52, "tensor": [[-1.54, 0.17, 1.05], [0.08, -0.96, -0.27], [0.94, -0.25, -2.07]]}, {"site": "Cl3", "mean": -1.52, "tensor": [[-1.46, -0.87, -0.29], [-0.81, -2.09, -0.43], [-0.31, -0.42, -1.0]]}], "infrared_active_frequencies_cm-1": [29, 33, 36, 37, 41, 46, 48, 57, 61, 62, 65, 72, 78, 78, 89, 92, 97, 100, 110, 126, 128, 134, 137, 150, 151, 159, 163, 256, 269, 274, 277, 278, 281, 309, 310, 318, 337, 348, 350], "permittivity_that_each_adds": [0.02, 0.06, 0.12, 0.12, 0.03, 0.34, 1.69, 1.17, 0.41, 0.42, 0.25, 0.04, 0.16, 0.13, 0.04, 0.09, 0.49, 0.02, 0.0, 0.11, 0.05, 0.19, 0.01, 0.0, 0.22, 0.19, 0.04, 0.05, 0.31, 0.21, 0.36, 0.24, 0.27, 0.05, 0.02, 0.02, 0.0, 0.04, 0.03], "other_optical_frequencies_cm-1": [28, 31, 38, 58, 63, 69, 69, 83, 86, 90, 93, 100, 149, 151, 158, 158, 162, 162, 237, 247, 248, 256, 257, 280, 304, 307, 322, 328, 340, 342], "highest_polar_longitudinal_frequency_cm-1": 357}, "ground_state": {"method": "r²SCAN+rVV10", "program": "dft", "energy_above_hull_meV_per_atom": 0, "magnetic_order": "none"}, "notes_on_the_results": {"notes": ["Light that passes straight through the layers has indices of 2.173 and 2.187, which differ by 0.015.", "For a field straight across the layers the static permittivity is 14.7. Of the 8.03 that the ions add to the mean permittivity, 1.69 comes from the vibration at 48 cm⁻¹ (kinetic energy 56% Cl, 31% Hg and 12% Zr) and 1.17 from that at 57 cm⁻¹ (55% Cl, 27% Hg and 18% Zr). The lowest vibration that adds 0.1 or more is at 36 cm⁻¹ (94% Hg), and adds 0.12. The polar vibrations' mean frequency, weighted by what each adds and taken over inverse squares, is 64 cm⁻¹.", "The lowest optical vibration's kinetic energy is 94% Hg, and the highest one's 84% S and 13% Hg.", "The structure's symmetry forbids piezoelectricity."]}, "run_times": {"this_property": ["r²SCAN+rVV10 finite-difference Γ-point phonons with their ground state (24 atoms, 18 k-points): 3.8 min on 16 vCPUs (Intel Xeon 6975P-C).", "r²SCAN DFPT permittivity and Born charges with their ground state (24 atoms, 18 k-points, further k-points of its own for the field's response): 87 s on 4 vCPUs (Intel Xeon 6975P-C).", "Together these used 67 vCPU-minutes."]}}